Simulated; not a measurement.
{"formula": "BaCa3Ge2", "space_group": "Pmc2_1", "property": "lattice thermal conductivity", "of": {"temperature_K": 600}, "method": {"name": "the phonons' Boltzmann equation with three-phonon, four-phonon and isotope scattering, and wave-like tunnelling between branches, on forces from r²SCAN", "program": "The DFT code, phono3py 4.13 and FourPhonon 1.3, with our own scripts for the force constants", "known_error": "In our tests near 300 K, some in PBEsol, crystals that were too anharmonic for this method or had imaginary modes came out at 0.3 to 4 times the measured value."}, "notes": ["Ba and Ca are ordered here on sites with like surroundings, over which a real sample may mix them at random. The conductivity is the ordered model's. Scattering by disorder is left out, so the disordered alloy's may be several times lower, above all where it mixes unlike masses.", "An element's sites are numbered in the order in which the structure lists them.", "Wavevectors q are in the reciprocal axes of the conventional cell."], "caution": "Some of these results are doubtful; see the notes after them.", "structure": {"cell": {"a": 4.972, "b": 9.083, "c": 8.188}, "sites": [["Ba", "2a", 0, 0.075, 0], ["Ca", "2a", 0, 0.3339, 0.3731], ["Ca", "2b", 0.5, 0.1827, 0.6647], ["Ca", "2b", 0.5, 0.4306, 0.0539], ["Ge", "2a", 0, 0.3604, 0.7438], ["Ge", "2b", 0.5, 0.1547, 0.2852]], "relaxed_in": "r²SCAN", "starting_structure": "a calculated one from the Alexandria database"}, "values": {"conductivity_W_per_m_K": null}, "ground_state": {"method": "r²SCAN", "program": "dft", "energy_above_hull_meV_per_atom": 22, "magnetic_order": "none"}, "notes_on_the_results": {"notes": ["The conductivity isn't settled, since at 600 K the calculated widths of its phonons are on average 8.1% of their frequencies, and we trust this perturbation theory only up to 8%. The fitted force constants give no imaginary phonon.", "The solution itself came to 0.51 W/(m K), as a mean over directions. That and the figures below may be far off, and count as no values. In our tests, crystals that were too anharmonic mostly came out at 0.4 to 0.9 times their measured conductivities, but CuI at 4 times. The force constants were fitted to the forces in 118 randomly displaced supercells, with Born charges found by perturbation theory with r²SCAN.", "By direction, the solution came to 0.55 W/(m K) along a, 0.47 along b and 0.51 along c.", "The heat capacity is 1.33 MJ/(m³ K). In displacements as large as classical thermal motion's, the cubic forces are 26% of the harmonic ones. The strongest bonds set that figure, which says little of a loosely held atom. Over all the modes, most of which carry little heat, the phonons' widths are on average 8.1% of their frequencies. Four-phonon collisions make 27% of the scattering of those that carry the heat.", "Half of the heat is carried by phonons below 35 cm⁻¹, and nine tenths below 128, in a spectrum that reaches 219. Half is carried by free paths of over 4.4 nm, in modes that hold 0.76% of the heat capacity. Half is carried by phonons that are faster than 2.0 km/s, and half by those that live longer than 2.0 ps. These medians follow whichever modes still carry the heat, so more scattering can raise them.", "By frequency, in steps of 20 cm⁻¹ from zero, the shares of the heat are 19, 37, 12, 9, 6, 4, 5, 2 and 2%, with 3% above 180. By branch, counted from the lowest at each wavevector, the first 6 carry 20, 20, 25, 2, 3 and 1%, and the other 30 together 28%.", "These are the 8 modes with the largest shares of the heat on this mesh of 637 wavevectors, each with its number of equivalent wavevectors, its frequency, speed and lifetime, and their joint share: branch 3 at q = (0, 1/7, 0), ×2, 20 cm⁻¹, 3.8 km/s, 13 ps, 4.2%; branch 3 at q = (1/13, 0, 0), ×2, 21 cm⁻¹, 4.0 km/s, 11 ps, 4.0%; branch 3 at q = (0, 1/7, 1/7), ×4, 31 cm⁻¹, 3.7 km/s, 5.2 ps, 3.0%; branch 3 at q = (0, 0, 1/7), ×2, 22 cm⁻¹, 3.6 km/s, 8.7 ps, 3.0%; branch 1 at q = (0, 1/7, 0), ×2, 12 cm⁻¹, 2.3 km/s, 17 ps, 2.1%; branch 3 at q = (1/13, 0, 1/7), ×4, 32 cm⁻¹, 4.0 km/s, 3.0 ps, 2.0%; branch 1 at q = (1/13, 0, 1/7), ×4, 18 cm⁻¹, 2.1 km/s, 10 ps, 2.0%; branch 1 at q = (1/13, 1/7, 0), ×4, 15 cm⁻¹, 2.0 km/s, 12 ps, 1.8%. The modes nearest Γ also stand for the longer waves that the mesh misses, so their shares, and those of the lowest frequencies, depend on the mesh. The four-phonon rates are sampled at random, so the lifetime and share of a mode that is scattered mostly that way can be far off.", "It would be 23% higher without four-phonon scattering, the same with one isotope of each element, and the same by relaxation times, which treat every collision as resisting the flow. Tunnelling between modes gives 46% of it, or 0.23 W/(m K), which is left out of the shares of the heat above. Our own correction for the longest sound waves, which phono3py's mesh samples poorly, gives 8% of the conductivity. In grains of 100 nm, whose walls scatter every phonon, it is 0.48 W/(m K), or 94% as much. That includes 0.23 W/(m K) of tunnelling, which was calculated again with the walls' scattering added to the modes' widths. Of the heat in those grains, tunnelling aside, half is carried below 39 cm⁻¹ and nine tenths below 132, and the lowest three branches carry 62%. With tunnelling, the conductivity within such a grain is 0.52 W/(m K) along a, 0.44 along b and 0.48 along c. Tunnelling isn't calculated again for the mean values without four-phonon scattering and with one isotope of each element, but is held at 0.23 W/(m K).", "By the fitted force constants, the lowest optical mode at Γ is 58 cm⁻¹, moving the atoms mostly along b, with 73% of its kinetic energy on Ba, 17% on Ca (12% on Ca3) and 11% on Ge (10% on Ge1); and the lowest mode of the waves that double the cell, at q = (0, 1/2, 0), is 34 cm⁻¹, moving the atoms mostly along a, with 51% of its kinetic energy on Ba, 34% on Ge (26% on Ge1) and 15% on Ca (12% on Ca2). Under 40 cm⁻¹ the fit can be off by tens of cm⁻¹, and can hide a weak instability. A mode can be low because its atoms are heavy, so these shares needn't show which atom is held most loosely.", "At 600 K its phonons are strongly damped. Heat then also shifts their frequencies, which is left out, and can change the value by a third or more.", "A separate calculation of its harmonic spectrum, by frozen waves, found no imaginary mode at its own wavevectors.", "The remaining notes are on the crystal's structure and ground state.", "At its size, the gap in r²SCAN is typically 20 to 40% too narrow, by our tests, and can be under half the real one."]}, "run_times": {"this_property": ["Drawing of randomly displaced supercells: 1 s on 4 vCPUs (AMD EPYC).", "r²SCAN single point, 122 runs: from 10 s (36 atoms, 2×2×2 k-mesh) to 77 s (60 atoms, 9 k-points) on 16 vCPUs (Intel Xeon), summing to 44 min.", "r²SCAN DFPT permittivity and Born charges with their ground state (12 atoms, 108 k-points, further k-points of its own for the field's response): 2.5 min on 16 vCPUs (Intel Xeon).", "phono3py and FourPhonon, phonon Boltzmann transport with three-phonon scattering and randomly sampled four-phonon processes, after a fit of force constants to given forces (12 atoms, 637 three-phonon q-points): 2.2 min on 16 vCPUs (AMD EPYC).", "Together these used 13 vCPU-hours."]}}